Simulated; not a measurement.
{"formula": "RbCu2H3", "space_group": "Cmcm", "property": "Bader charges", "method": {"name": "r²SCAN, with Bader's analysis of the density", "program": "our DFT code", "known_error": "In our tests on over 100 crystals, our DFT code's and VASP's mean charges of an element differed by 0.01 e in the median, and by about 0.3 e at most, in perchlorates, where our DFT code's match a calculation with all the electrons."}, "notes": ["Sites are numbered by element in the order of the structure's list, and are given only where an element's atoms differ by 0.05 e or more.", "A Bader charge is not an oxidation state: in a salt it's usually smaller, and in an alloy it also counts how the atoms share the space.", "Our own script averages the atoms' charges, and gives any maximum of the density on a bond between two like atoms of a non-metal or metalloid to those atoms.", "The remaining notes are on the crystal's structure and ground state.", "The gap in r²SCAN is typically 20 to 30% too narrow, by our tests."], "structure": {"cell": {"a": 7.88, "b": 10.208, "c": 4.689}, "sites": [["Rb", "4c", 0, 0.1871, 0.25], ["Cu", "8e", 0.3441, 0, 0], ["H", "4c", 0, 0.5717, 0.25], ["H", "8g", 0.2342, 0.9207, 0.25]], "relaxed_in": "r²SCAN", "starting_structure": "a calculated one, made by putting other elements into a structure from the Materials Project or the Crystallography Open Database and relaxing it with the learned potential PET-OMat"}, "values": {"mean_charges_e": {"Rb": 0.8, "Cu": 0.22, "H": -0.41}, "charges_of_unlike_sites_e": {"H1": -0.37, "H2": -0.44}, "mean_basin_volumes_Å3": {"Rb": 30.1, "Cu": 16.7, "H": 10.3}}, "ground_state": {"method": "r²SCAN", "program": "our DFT code", "energy_above_hull_meV_per_atom": 37, "magnetic_order": "none"}, "run_times": {"this_property": ["Our DFT code, r²SCAN single point with Bader charges (12 atoms, 200 k-points): 25 s on 4 vCPUs (Intel Xeon)."]}}